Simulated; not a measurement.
{"fragment": "Al(C2H5)3", "formula": "AlC6H15", "face": "θ-CuAl₂(101)", "about": "Part of a network of reactions for the thermal atomic layer deposition of CuAl2 on itself. The slab was cut from the crystal at rev-vdW-DF2's lattice (a = 6.044, c = 4.870 Å), and is 6.3 Å thick, with its lowest 42% of atoms held and Al and Cu outermost. In rev-vdW-DF2 its surface energy is 20% above that of the lowest face that was tried, (001), at chemical potentials midway between those of the film's equilibria with its two neighbouring solids. In rev-vdW-DF2's tests of this slab with Cl, CO and an adatom, a finer k-mesh than the energies' moved an energy of adsorption by up to 0.03 eV (2.5%), a wider cell (where the site was the same) by 0.01 eV (1.1%), and more held layers by 0.11 eV (10.4%), where the percentages are of those energies' mean size. By rev-vdW-DF2's static energies this ending would take up more Al even at the film's Al-poor limit, so a lone fragment here binds to a face that would probably be partly covered. The film is taken to be this form of the crystal, though it may grow in another, or be amorphous.", "method": "Plane-wave PAW DFT. rev-vdW-DF2 made the structures and vibrations, from starts that learned potentials proposed, and r²SCAN+rVV10, optB88-vdW and RPBE are single points on those structures. optB88-vdW is close kin to rev-vdW-DF2, so their agreement shows little, and RPBE has no dispersion, so it binds large fragments too weakly. A star marks what is adsorbed. Each fragment is alone in its cell on a clean face, where a film that grows is crowded and rough. Energies are electronic, with no zero-point energy unless they say so. The slab is Al48Cu24, with its lowest 30 atoms held, in a cell of 1.41 nm² by 25 Å, with a dipole correction. Its k-mesh is 2×2 shifted for structures and 3×3 shifted for energies, which are extrapolated from a Gaussian smearing of 0.2 eV. Each energy had a search for lower electronic states. rev-vdW-DF2's also tested for a magnet, and the other methods have spin only where it found one. Free molecules and solids were relaxed in rev-vdW-DF2 too, in cells and meshes of their own, and each method has one cutoff for them and the slab. Atoms count as bonded within 1.22 times the sum of their covalent radii plus 0.1 Å, and hollows of different stacking aren't told apart. Wavenumbers are with the slab held still, so by the reduced mass the stretch of a bond to one of its atoms is too low, by up to about half where that atom is much the lighter.", "search": "The learned potential PET-MAD relaxed 112 starts, which were made by bringing the free molecule down onto the face, and as that could put its centre on the slab, 72 more that were docked. It then tried 96 changes to the lowest. Another learned potential relaxed 144 more starts. DFT relaxed 6 of the proposed structures.", "known_errors": ["Against 9 binding energies of H, O and small molecules on Ru, Rh and Ir, derived from measurements, the mean absolute error was 0.33 eV (29% of the mean size) in rev-vdW-DF2, 0.49 (43%) in r²SCAN+rVV10, 0.33 (29%) in optB88-vdW and 0.29 (25%) in RPBE. In rev-vdW-DF2, all of them were too strong. RPBE's error is mostly that of NH₃ and two alkanes, which it binds too weakly or not at all. In rev-vdW-DF2, 7 differences between them of over 0.2 eV (0.61 on average) were 25% off, and 100% had the right sign. So rev-vdW-DF2 missed our pass mark (0.2 eV and 25%, with differences under 50% off and 85% right in sign). Trends between faces are barely tested. No measured case had a halogen, a precursor or a large ligand, or was on Mo or a compound.", "In all 26 whole reactions that were checked against tabulated enthalpies (of metal halides, carbonyls and RuO₄), all four methods put the way from the gaseous precursor to the film too far uphill, by a mean 1.6 to 1.9 eV a molecule (47% to 57% of the mean size). Their spread doesn't show this error, and how it's shared among the steps is unknown.", "A random 75 early fragments were searched again, about three times as hard and from another seed. In rev-vdW-DF2 that found a state over 0.1 eV lower (3% of a mean formation energy) in 6 of them, by at most 0.8 eV. The larger ones among them had had about 50 to 65 starts on PET-MAD, where later ones have 112."], "first_starts_that_became_something_else_on_PET-MAD": {"Al(C2H5)2* + C2H5*": 48}, "adsorption_energy_eV": {"reaction": "Al(C2H5)3(g) → Al(C2H5)3*", "rev-vdW-DF2": -1.17, "r²SCAN+rVV10": -1.39, "optB88-vdW": -1.23, "RPBE": 0.08, "range": "1.47 eV, 152% of their mean size (0.22 eV without RPBE)", "signs": "differ, but only by RPBE's"}, "formation_energy_eV": {"reaction": "Al(solid) + 6 CH4(g) → Al(C2H5)3* + 4.5 H2(g)", "rev-vdW-DF2": 3.24, "r²SCAN+rVV10": 3.49, "optB88-vdW": 2.97, "RPBE": 5.04, "range": "2.07 eV, 56% of their mean size (0.52 eV without RPBE)", "signs": "agree"}, "desorption": {"about": "Whole, by detailed balance with an ideal gas, assuming that every collision sticks with no barrier, on 15 sites a nm². It may react sooner. The adsorbate's atoms vibrate harmonically on a rigid slab, with imaginary modes and those under 50 cm⁻¹ raised to that, which understates the entropy of what is loosely bound.", "°C": [200, 300, 400], "rev-vdW-DF2_zero_point_change_on_adsorbing_eV": 0.01, "free_energy_of_adsorption_at_10_Pa_eV": {"rev-vdW-DF2": [0.21, 0.49, 0.77], "r²SCAN+rVV10": [-0.01, 0.27, 0.54], "optB88-vdW": [0.15, 0.43, 0.7]}, "log10_rate_constant_per_s": {"rev-vdW-DF2": [6.1, 8.1, 9.5], "r²SCAN+rVV10": [3.8, 6.2, 7.9], "optB88-vdW": [5.5, 7.6, 9.1], "range": [2.3, 1.9, 1.6]}, "unbound_at_this_structure_or_too_weakly_bound_for_a_rate_in": ["RPBE"]}, "in_rev-vdW-DF2": {"bonded": "Al to 1 Al and 1 Cu; C to 1 Al", "bonds_to_the_slab_Å": {"Al1–Cu(s)": [2.43], "Al1–Al(s)": [2.92], "C2–Al(s)": [2.08]}, "own_bonds_Å": {"Al1–C2": 2.52, "C2–C5": 1.53, "Al1–C9": 2.0, "C9–C12": 1.53, "Al1–C16": 1.99, "C16–C19": 1.54}, "bader_charge_e": -0.19, "bader_charges_e": {"Al1": 2.06, "C2": -0.72, "C5": 0.03, "C9": -0.65, "C12": 0.02, "C16": -0.64, "C19": 0.03}, "work_function_eV": {"clean": 4.6, "with_it": 4.33}, "d_band_centre_of_the_bonded_atoms_when_clean_eV": -3.3, "largest_move_of_a_slab_atom_Å": 0.13, "wavenumbers_cm-1": "34 43 49 69 72 78 90 108 117 130 173 181 194 200 218 232 254 294 381 513 551 561 612 634 871 883 904 922 931 949 971 975 984 1153 1160 1167 1193 1208 1216 1353 1358 1360 1387 1391 1396 1425 1433 1433 1443 1444 1449 2851 2879 2880 2885 2894 2898 2917 2924 2932 2942 2952 2969 2974 2974 2997", "poses_and_their_eV_above_it_on_the_structures_mesh": [["Al to 1 Al and 1 Cu; C to 1 Al", 0.0], ["Al to 1 Al and 1 Cu; C to 1 Al", 0.1]], "structure_Å": "Al1 0.00 0.00 2.01; C2 -1.08 2.28 2.10; H3 -0.62 3.26 1.85; H4 -0.32 1.88 2.81; C5 -2.39 2.47 2.88; H6 -2.90 1.51 3.07; H7 -3.10 3.10 2.31; H8 -2.22 2.96 3.85; C9 1.70 0.46 2.94; H10 1.43 0.63 4.00; H11 2.08 1.43 2.58; C12 2.82 -0.59 2.87; H13 2.49 -1.58 3.24; H14 3.17 -0.74 1.83; H15 3.71 -0.30 3.45; C16 -1.41 -1.02 2.96; H17 -2.36 -1.01 2.39; H18 -1.62 -0.51 3.92; C19 -0.98 -2.47 3.24; H20 -0.07 -2.52 3.86; H21 -0.77 -3.02 2.30; H22 -1.77 -3.05 3.76; Cu(s) -0.04 -0.39 -0.39; Al(s) -1.41 1.72 0.12"}, "doubts": ["Some of these results are doubtful; see the notes after them."], "notes_on_the_results": {"doubts": ["In DFT 4 of its 6 starts didn't stay whole, and the lowest of those became Al(C2H5)2* + C2H5*, so this minimum may be a high and short-lived one, whose energy is no guide to how strongly the face binds it."]}, "run_times": ["a search for a fragment's poses with the learned potential PET-MAD (94 atoms): 1,495 s on 16 vCPUs (AMD EPYC).", "relaxations with a learned potential, and not DFT (94 atoms): 21 s on one shared H100.", "rev-vdW-DF2 relaxation of a slab, 7 runs (72 to 94 atoms): 53 to 319 s each on 16 vCPUs (AMD EPYC, Intel Xeon).", "rev-vdW-DF2 single point on a slab, with a search for lower electronic states, 3 runs (72 to 94 atoms): 18 to 363 s each on 16 vCPUs (AMD EPYC, Intel Xeon).", "r²SCAN+rVV10 single point on a slab, with a search for lower electronic states, 2 runs (72 to 94 atoms): 208 to 322 s each on 16 vCPUs (Intel Xeon).", "optB88-vdW single point on a slab, with a search for lower electronic states, 2 runs (72 to 94 atoms): 32 to 112 s each on 16 vCPUs (Intel Xeon).", "RPBE single point on a slab, with a search for lower electronic states, 2 runs (72 to 94 atoms): 27 to 59 s each on 16 vCPUs (AMD EPYC, Intel Xeon).", "rev-vdW-DF2 force constants of an adsorbate by finite differences in the DFT code, 4 runs (94 atoms): 328 to 1,733 s each on 16 vCPUs (AMD EPYC, Intel Xeon)."]}